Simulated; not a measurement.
{"formula": "Li13P4N10Br3", "space_group": "Fm-3m", "property": "electronic permittivity and Born charges", "method": {"name": "HSE06 perturbation theory, with the ions held, on the structure from r²SCAN", "program": "dft", "known_error": "In our tests of HSE06 on 19 crystals without moments, the electronic permittivity was typically 2% from the measured one, and at worst 35% too low."}, "notes": ["The indices and the reflectance, at normal incidence, hold well below the gap and above the vibrations, and the polarisability is by Clausius and Mossotti's relation.", "Tensors have x along a and y in the plane of a and b, and a Born tensor is that of the atom at its site's listed position, with a row for each direction of the field. An element's sites are numbered in the structure's order.", "The remaining notes are on the crystal's structure and ground state.", "The gap in r²SCAN is typically 20 to 30% too narrow, by our tests."], "caution": "Some of these results are doubtful; see the notes after them.", "values": {"electronic_permittivity": 3.54, "refractive_index": 1.88, "principal_refractive_indices": [1.882, 1.882, 1.882], "birefringence": 0.0, "reflectance_below_the_gap": 0.094, "electronic_polarisability_Å3_per_formula_unit": 37.5, "electronic_permittivity_tensor": [[3.54, 0, 0], [0, 3.54, 0], [0, 0, 3.54]], "born_charges_e": [{"site": "Li1", "mean": 1.23, "tensor": [[0.88, 0, 0], [0, 1.41, 0], [0, 0, 1.41]]}, {"site": "Li2", "mean": 1.15, "tensor": [[1.15, 0.2, 0.2], [0.2, 1.15, 0.2], [0.2, 0.2, 1.15]]}, {"site": "Li3", "mean": 1.09, "tensor": [[1.52, 0, 0], [0, 0.88, -0.11], [0, -0.11, 0.88]]}, {"site": "P", "mean": 2.84, "tensor": [[2.84, 0.29, 0.29], [0.29, 2.84, 0.29], [0.29, 0.29, 2.84]]}, {"site": "N1", "mean": -2.25, "tensor": [[-2.25, -0.31, -0.31], [-0.31, -2.25, -0.31], [-0.31, -0.31, -2.25]]}, {"site": "N2", "mean": -2.27, "tensor": [[-2.22, 0, 0], [0, -2.29, -0.73], [0, -0.73, -2.29]]}, {"site": "Br", "mean": -1.2, "tensor": [[-0.92, 0, 0], [0, -1.33, 0], [0, 0, -1.33]]}]}, "structure": {"cell": {"a": 13.992}, "sites": [["Li", "24e", 0.1417, 0, 0], ["Li", "32f", 0.3666, 0.3666, 0.3666], ["Li", "48h", 0, 0.1821, 0.1821], ["P", "32f", 0.1779, 0.1779, 0.1779], ["N", "32f", 0.1131, 0.1131, 0.1131], ["N", "48g", 0.1144, 0.25, 0.25], ["Br", "24e", 0.3154, 0, 0]], "relaxed_in": "r²SCAN", "starting_structure": "a measured one from the Crystallography Open Database"}, "ground_state": {"method": "r²SCAN", "program": "dft", "energy_above_hull_meV_per_atom": 0, "magnetic_order": "none"}, "notes_on_the_results": {"notes": ["The structure's stability wasn't tested in HSE06. In r²SCAN a vibration at Γ is imaginary, at 62i cm⁻¹."]}, "run_times": {"this_property": ["HSE06 single point (60 atoms, 2×2×2 k-mesh): 21 s on 16 vCPUs (AMD EPYC).", "HSE06 DFPT permittivity and Born charges with their ground state (60 atoms, 2×2×2 k-mesh, further k-points of its own for the field's response): 90 s on 32 vCPUs (Intel Xeon).", "Together these used 54 vCPU-minutes."]}}